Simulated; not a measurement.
{"formula": "Zn2(O2)F4", "space_group": "C2/m", "property": "band gap and magnetic moments under pressure", "method": {"name": "r²SCAN+rVV10, from cells of slightly less and more volume with the shape and atoms relaxed, at 0 K", "program": "dft", "known_error": "In our tests of r²SCAN on nine mostly stiff crystals without moments, the gap's dE/d ln V was on average 1.0 eV from the measured one and its dE/dP 7 meV per GPa, though a soft crystal's error per GPa can be many times that, and those tests say nothing of a magnet's slopes."}, "notes": ["Its molecules, chains or layers are only weakly bound to one another, so the modulus, and any slope per GPa, is rough.", "The remaining notes are on the crystal's structure and ground state.", "Where the moments lie on non-metals, the gap in r²SCAN+rVV10 can be far narrower than a hybrid functional's.", "r²SCAN+rVV10 can choose the wrong magnetic order, or give one to a crystal that really has none."], "caution": "Some of these results are doubtful; see the notes after them.", "values": {"gap_slope_with_pressure_meV_per_GPa": -36.2, "gap_slope_with_log_volume_eV": 0.49, "least_direct_gap_slope_with_log_volume_eV": 0.47, "log_moment_slope_with_log_volume": 0.01, "hydrostatic_bulk_modulus_GPa": 13.6}, "structure": {"cell": {"a": 14.759, "b": 3.101, "c": 5.385, "beta": 79.15}, "sites": [["Zn", "4i", 0.2478, 0, 0.2507], ["O", "4i", 0.0178, 0, 0.3896], ["F", "4i", 0.1838, 0, 0.6203], ["F", "4i", 0.3175, 0, 0.8847]], "relaxed_in": "r²SCAN+rVV10", "starting_structure": "a calculated one from the Alexandria database"}, "ground_state": {"method": "r²SCAN+rVV10", "program": "dft", "energy_above_hull_meV_per_atom": 92, "band_gap_eV": 3.18, "magnetic_order": "antiferromagnetic"}, "notes_on_the_results": {"notes": ["With 2% less and more volume (steps of 0.02 in ln V), and the shape and atoms relaxed, in the same magnetic order, the pressure changes by +0.30 and −0.24 GPa, which is a bulk modulus of 13.6 GPa. Each 1% of volume changes a by 0.83%, b by 0.07% and c by 0.07%, and the angles too.", "The r²SCAN+rVV10 gap changes by −11 meV when squeezed and by +8 meV when stretched, so dE/d ln V is 0.49 eV and dE/dP is −36.2 meV per GPa.", "The least direct gap changes by −11 meV when squeezed and by +8 meV when stretched, so its dE/d ln V is 0.47 eV and its dE/dP is −34.2 meV per GPa.", "The integral of the spin density's size, which is 0.26 μB per atom, changes by −0.03% when squeezed and by +0.02% when stretched, so d ln m/d ln V is 0.01.", "A slope of under 1 eV in the volume is within the method's error, so even its sign is unsure."]}, "run_times": {"this_property": ["r²SCAN+rVV10 relaxation in a fixed cell, 9 runs (16 atoms, 168 k-points, spin-polarised): from 23 s (3 steps) to 46 s (4 steps) on 16 vCPUs (AMD EPYC), summing to 4.8 min.", "r²SCAN+rVV10 single point with band energies, 3 runs (16 atoms, 168 k-points, spin-polarised): from 12 s to 23 s (both of those: bands at 79 k-points) on 16 vCPUs (AMD EPYC), summing to 50 s.", "Together these used 90 vCPU-minutes."]}}